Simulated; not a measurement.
{"reaction": "SiH2Cl2 → SiH2Cl + Cl", "what": "Loss of Cl from dichlorosilane (DCS) as a radical, in the gas", "about": "Each species is calculated as one uncharged molecule in vacuum, in its lowest form found, whatever its form in a real solid, liquid or vapour. Molecules are chosen to fill series, and some have never been made.", "series": ["Loss of Cl from MH2Cl2 as a radical, in the gas", "Loss of X from SiH2X2 as a radical, in the gas", "Loss of Cl from SiCl2Z2 as a radical, in the gas", "Loss of Cl from SiClₙH₄₋ₙ as a radical, in the gas"], "method": {"program": "The DFT code, in Gaussian basis sets, with all electrons and scalar relativity (X2C).", "structures": "Shapes, conformers and spins were searched with the learned potential OrbMol-v2. The lowest few of each spin were then relaxed in PBE0-D3(BJ), which also gave the harmonic vibrations. That used x2c-TZVPPall on C and H, and the energies' basis on other atoms.", "energies": "Single points on those structures, each with a search for lower electronic states, in x2c-TZVPPall (quadruple zeta from K on) with added diffuse functions, and with no counterpoise correction. Open shells are unrestricted, and so is a singlet where that lowers it. Each species has the spin that is lowest in ωB97M-V, which is the main method. ωB97M(2) is a double hybrid.", "CCSD(T)": "On restricted Hartree–Fock orbitals, in x2c-TZVPPall, plus MP2's change on going to x2c-QZVPPall with added diffuse functions. Hf to Hg instead have cc-pwCVTZ-PP and cc-pwCVQZ-PP, with core potentials. The valence is correlated, with any shells just under it, and the rest is frozen. It isn't extrapolated to a complete basis.", "thermal_terms": "An ideal gas at 1 bar, of rigid rotors with PBE0-D3(BJ)'s unscaled harmonic vibrations. The entropy of modes under about 100 cm⁻¹ is damped by Grimme's formula. Only one conformer counts, so entropies and free energies of floppy molecules are rough. All the methods share these terms, and the spin–orbit shift.", "charges_and_bond_orders": "Intrinsic charges and spin populations come from the DFT code's own form of intrinsic atomic orbitals, and bond orders are Wiberg–Mayer indices in similar orbitals.", "spin_orbit_coupling": "Only degenerate radicals' first-order lowering is counted, from their PBE0 orbitals, or for a free atom from the DFT code's built-in PBE atom."}, "check_against_measurements": "On 36 measured main-group bond enthalpies (nearly all to H, halogens or alkyls, and none of them to Ga or In), ωB97M-V is off by a mean of 10 kJ/mol (3.1%), and passes the marks that were set beforehand. Its changes between like molecules are 18% off, and 40 of the 40 clear ones have the right sign. The other methods' mean errors are PBE0-D3(BJ) 4.7% on 39, r²SCAN-D4 5.4% on 39, ωB97M(2) 3.3%, CCSD(T) 3.3% on 38. Cases that the two ωB97M functionals were probably fitted to don't count for those.", "check_of_the_search": "Of 139 random reactions that were searched again, with 2.5 times the effort and other random starts, 0 of 263 species and 2 of 32 saddles came out over 4 kJ/mol lower. The largest fall in a barrier was 41 kJ/mol (13%). The reaction enthalpies moved by a mean of 0.1 kJ/mol (0.04%). That leaves out 1 whose repeat hadn't ended.", "products_less_reactants": {"enthalpy_at_298_K_kJ_per_mol": {"ωB97M-V": 467.4, "PBE0-D3(BJ)": 451.0, "r²SCAN-D4": 450.1, "ωB97M(2)": 463.3, "CCSD(T)": 456.4}, "agreement": "The 5 values agree on its sign. They span 17 kJ/mol, or 4% of ωB97M-V's.", "its_parts_kJ_per_mol": {"ωB97M-V electronic energy": 477.4, "spin–orbit shift": -3.7, "PBE0-D3(BJ) zero-point energy": -10.3, "heating to 298 K": 4.0}, "PBE0-D3(BJ)_entropy_at_298_K_J_per_mol_K": 140, "ωB97M-V_Gibbs_energy_at_1_bar_kJ_per_mol": {"298 K": 426, "500 K": 397, "700 K": 368}, "D3(BJ)_dispersion's_part_of_PBE0's_value_kJ_per_mol": 4.8}, "the_broken_bond_in_PBE0-D3(BJ)": {"ligand": "Cl", "distances_Å": {"Si–Cl": 2.041}, "bond_order": 0.91, "relaxed_force_constant_N_per_m": 292, "ligand's_intrinsic_charge_e": -0.32, "ligand's_Bader_charge_e": -0.76, "electronic_energy_to_part_the_unrelaxed_fragments_kJ_per_mol": 460, "their_relaxation_afterwards_kJ_per_mol": {"the rest": -1, "the ligand": 0}}, "ceilings_on_the_rate": {"method": "A rough ceiling, as no path was searched: the equilibrium constant, times the rate at which the two products would rejoin if every collision of hard spheres 5 Å across did so, and at most kT/h. A barrier to rejoining, a change of spin or the need to line up makes the real rate lower, perhaps by powers of ten. It's the forward rate alone, in the high-pressure limit, so a small molecule at a reactor's pressure can be far slower, and a surface far faster. The rates aren't checked against measurements, and an error of 10 kJ/mol changes one 8-fold at 300 °C. The methods share their entropies, whose error can be tenfold too, and isn't in the spread.", "200 °C": {"log10_of_the_rate_per_s": {"ωB97M-V": -34.3, "PBE0-D3(BJ)": -32.5, "r²SCAN-D4": -32.4, "ωB97M(2)": -33.9, "CCSD(T)": -33.1}, "spread_across_methods_in_powers_of_ten": 1.9, "in_ωB97M-V": {"set_by": "the products' parting", "ΔH_kJ_per_mol": 468, "log10_of_the_prefactor_of_exp(−ΔH/RT)_per_s": 17.4}}, "300 °C": {"log10_of_the_rate_per_s": {"ωB97M-V": -25.4, "PBE0-D3(BJ)": -23.9, "r²SCAN-D4": -23.8, "ωB97M(2)": -25.0, "CCSD(T)": -24.4}, "spread_across_methods_in_powers_of_ten": 1.6, "in_ωB97M-V": {"set_by": "the products' parting", "ΔH_kJ_per_mol": 468, "log10_of_the_prefactor_of_exp(−ΔH/RT)_per_s": 17.3}}, "400 °C": {"log10_of_the_rate_per_s": {"ωB97M-V": -19.0, "PBE0-D3(BJ)": -17.8, "r²SCAN-D4": -17.7, "ωB97M(2)": -18.7, "CCSD(T)": -18.2}, "spread_across_methods_in_powers_of_ten": 1.3, "in_ωB97M-V": {"set_by": "the products' parting", "ΔH_kJ_per_mol": 469, "log10_of_the_prefactor_of_exp(−ΔH/RT)_per_s": 17.3}}}, "species": [{"species": "SiH2Cl2", "name": "dichlorosilane (DCS)", "formula": "H2Cl2Si", "spin": "singlet", "starts_relaxed": {"by the learned potential": 16, "by DFT, until clearly higher": 3}, "in_PBE0-D3(BJ)": {"bonds_to_the_centre": [{"ligand": "H", "count": 2, "distances_Å": {"Si–H": 1.474}, "bond_order": 0.9, "relaxed_force_constant_N_per_m": 296, "ligand's_intrinsic_charge_e": -0.12}, {"ligand": "Cl", "count": 2, "distances_Å": {"Si–Cl": 2.041}, "bond_order": 0.91, "relaxed_force_constant_N_per_m": 292, "ligand's_intrinsic_charge_e": -0.32}], "angles_degrees": {"Cl–Si–Cl": [110], "Cl–Si–H": [108, 109], "H–Si–H": [113]}, "centre's_charge_e": {"intrinsic": 0.88, "Bader": 2.83}, "dipole_moment_D": 1.18, "highest_filled_level_eV": -9.12, "orbital_gap_eV": 8.76, "zero_point_energy_kJ_per_mol": 53.5, "entropy_at_298_K_J_per_mol_K": 287, "strongest_harmonic_infrared_bands_[cm⁻¹,km/mol]": [[588, 163], [864, 216], [947, 95], [2267, 59], [2282, 73]], "atoms_Å": "Si 0.000 0.000 0.000; H 1.049 -0.837 -0.610; H 0.405 1.410 0.145; Cl -0.426 -0.746 1.852; Cl -1.660 -0.078 -1.185"}}, {"species": "SiH2Cl", "name": "chlorodihydridosilicon", "formula": "H2ClSi", "spin": "doublet", "⟨S²⟩_in_ωB97M-V": 0.751, "starts_relaxed": {"by the learned potential": 16, "by DFT, until clearly higher": 3}, "in_PBE0-D3(BJ)": {"bonds_to_the_centre": [{"ligand": "H", "count": 2, "distances_Å": {"Si–H": 1.487}, "bond_order": 0.94, "relaxed_force_constant_N_per_m": 277, "ligand's_intrinsic_charge_e": -0.11}, {"ligand": "Cl", "count": 1, "distances_Å": {"Si–Cl": 2.054}, "bond_order": 1.0, "relaxed_force_constant_N_per_m": 281, "ligand's_intrinsic_charge_e": -0.3}], "angles_degrees": {"Cl–Si–H": [108], "H–Si–H": [111]}, "centre's_charge_e": {"intrinsic": 0.52, "Bader": 2.06}, "centre's_intrinsic_spin_population": 0.88, "dipole_moment_D": 1.13, "highest_filled_level_eV": -6.56, "orbital_gap_eV": 3.74, "zero_point_energy_kJ_per_mol": 43.2, "entropy_at_298_K_J_per_mol_K": 262, "strongest_harmonic_infrared_bands_[cm⁻¹,km/mol]": [[547, 69], [719, 61], [909, 77], [2182, 56], [2222, 101]], "atoms_Å": "Si 0.000 0.000 0.000; H 1.081 -0.802 -0.631; H 0.388 1.430 0.120; Cl -0.343 -0.741 1.885"}}, {"species": "Cl", "name": "chlorine atom", "formula": "Cl", "smiles": "[Cl]", "spin": "doublet", "⟨S²⟩_in_ωB97M-V": 0.752}], "run_times": ["search over shapes, conformers and spins, with the learned potential OrbMol-v2, 2 runs (4 to 5 atoms): 15 s each on 4 vCPUs (AMD EPYC).", "PBE0-D3(BJ) relaxations and vibrations, in the DFT code, 3 runs (1 to 5 atoms): 5 to 43 s each on 4 vCPUs (AMD EPYC, Intel Xeon).", "single points in four functionals, with PBE0's charges and bond orders, in the DFT code, 3 runs (1 to 5 atoms): 7 to 17 s each on 4 vCPUs (AMD EPYC, Intel Xeon).", "CCSD(T) in a triple-zeta basis, and MP2 in a quadruple-zeta one, in the DFT code (5 atoms): 6 s on 8 vCPUs (AMD EPYC).", "CCSD(T) in a triple-zeta basis, and MP2 in a quadruple-zeta one, in the DFT code, 2 runs (1 to 4 atoms): 4 to 6 s each on 4 vCPUs (AMD EPYC).", "PBE0-D3(BJ) single points of the two unrelaxed fragments, in the DFT code (4 atoms): 3 s on 4 vCPUs (AMD EPYC)."]}